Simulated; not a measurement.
{"formula": "C14H10Br2Cu2N4", "space_group": "C2/c", "property": "point defect", "of": {"defect": "O on N's site", "site": ["N", "8f", 0.0735, 0.268, 0.0862]}, "method": {"name": "HSE06 supercell at one k-point, with the atoms held where r²SCAN+rVV10 left them after a search in PBEsol, and corrected for its size", "program": "VASP 6.6.1, with our DFT code for the band gap and the permittivities, and pydefect 0.10.1 for the correction"}, "notes": ["Charges from +1 to −1 were calculated, in a supercell of 128 atoms whose images lie 10.6 Å apart. There, at one mean-value k-point, away from Γ, VASP relaxed eleven defect structures with PBEsol, and then, with r²SCAN+rVV10, the best at each charge that the defect held. A relaxation stops, often at its first step in the second functional, once it is predicted to gain under 4 meV more in the first or 8 meV in the second, and that gain is counted. One that runs out of steps may have up to 50 meV left. The size correction (after Kumagai and Oba) uses a static permittivity of 3.6 to 6.6 by axis. Of two sites it is on the one that is lowest at a charge of +1, by 0.12 eV in PBEsol. Its other charges were started only there, and on another site its levels may differ.", "Only the nearest neighbours are listed, so longer bonds may be left out.", "The remaining notes are on the crystal's structure and ground state.", "r²SCAN binds monovalent Cu in halides too weakly against divalent Cu and the metal, by 0.3 to 0.5 eV for each Cu atom in our tests against measurement. So it makes the real CuCl, CuBr and CuI unstable, and halides with less Cu too stable.", "r²SCAN+rVV10 puts Cu's and Ag's filled d levels too high, so such a compound's gap is typically 0.6 to 1.1 eV too narrow, and can close."], "caution": "Some of these results are doubtful; see the notes after them.", "structure": {"cell": {"a": 10.616, "b": 16.894, "c": 9.164, "beta": 112.8}, "sites": [["Cu", "8f", 0.02, 0.1578, 0.1233], ["C", "8f", 0.0017, 0.0735, 0.8263], ["C", "8f", 0.0206, 0.2098, 0.8331], ["C", "8f", 0.0727, 0.2777, 0.9394], ["C", "8f", 0.1266, 0.3252, 0.1937], ["C", "8f", 0.1272, 0.3452, 0.8986], ["C", "8f", 0.1727, 0.3963, 0.1576], ["C", "8f", 0.1733, 0.4062, 0.0072], ["N", "8f", 0.0194, 0.1408, 0.9076], ["N", "8f", 0.0735, 0.268, 0.0862], ["H", "8f", -0.0045, 0.0185, 0.884], ["H", "8f", 0.1308, 0.3131, 0.3117], ["H", "8f", 0.1349, 0.3496, 0.7846], ["H", "8f", 0.2095, 0.4423, 0.2465], ["H", "8f", 0.2132, 0.4601, 0.9774], ["Br", "8f", 0.1952, 0.1108, 0.3757]], "relaxed_in": "r²SCAN+rVV10", "starting_structure": "a measured one from the Crystallography Open Database"}, "values": {"host_band_gap_eV": 1.71, "stable_charges": [0, -1], "further_charges_may_be_stable": true, "transition_levels": [{"charges": "0/-1", "above_valence_band_eV": 1.66, "below_conduction_band_eV": 0.05}]}, "ground_state": {"method": "r²SCAN+rVV10", "program": "our DFT code", "energy_above_hull_meV_per_atom": 246, "magnetic_order": "none"}, "notes_on_the_results": {"notes": ["VASP then ran HSE06 on two of the defect's structures and on the perfect cell, with the atoms held. Those are the states that were stable in r²SCAN or might become so, and the hybrid hasn't tested any other charge. The valence-band top is the perfect cell's highest level, moved by r²SCAN's step from its k-point to the true top, and the gap of 1.7 eV is HSE06's by our DFT code.", "As the Fermi level rises through the gap, the defect's charge goes from 0 to −1. (0/−1) lies 1.66 eV above the valence-band top and 0.05 eV below the conduction-band bottom. No positive state was found to be stable in the gap.", "Counting from the valence-band top, the study from r²SCAN+rVV10's energies, in the same gap, has (0/−1) at 1.59 eV. Not all of that study's levels are settled.", "At a charge of 0, with one unpaired electron and 65% of the atoms' spin on four C, one O and one N, it has 2 C at 1.38 Å, where N had 2 C at 1.35 Å. At a charge of −1, it has 2 C at 1.37 to 1.41 Å, where N had 2 C at 1.35 Å.", "At a charge of −1, HSE06 leaves a force of 0.9 eV/Å, net of any in the perfect cell, on an atom, so that state might gain up to some tenths of an eV by relaxing.", "The study in r²SCAN has this doubt. The charge +1 would be stable if its energy weren't taken to move with the valence-band top from r²SCAN to HSE06. In our runs HSE06 gave about two thirds of such defects a positive charge, so any level near that band may be wrong, and +1 may be stable.", "The level (0/−1) lies so near the conduction-band bottom that the charge −1 may not be stable."], "on_the_method": {"known_error": "Twenty donors' levels were 0.13 eV from measured ones on average, but the eight deeper than 0.1 eV were 0.3 off and the worst 1.2."}}, "run_times": {"this_property": ["Our DFT code, r²SCAN single point, 2 runs (64 atoms): 14 s (18 k-points) and 19 s (60 k-points) on 16 vCPUs (AMD EPYC).", "Our DFT code, r²SCAN single point with band energies, 3 runs (64 atoms): from 16 s (36 k-points, bands at 6 k-points) to 35 s (36 k-points, bands at 72 k-points) on 16 vCPUs, summing to 73 s.", "Our DFT code, HSE06 single point with band energies (64 atoms, 18 k-points, bands at 1 k-point): 6.3 min on 32 vCPUs (Intel Xeon).", "Our DFT code, r²SCAN DFPT Γ-point phonons, permittivity and Born charges with their ground state (64 atoms, 60 k-points, further k-points of its own for the field's response): 34 min on 16 vCPUs (Intel Xeon).", "pydefect, finite-size charge corrections, 12 runs: 2 to 3 s each on 4 vCPUs, summing to 26 s.", "Its runs, timed or not, include those on the perfect crystal, and the semilocal search for the defect's structures."]}}